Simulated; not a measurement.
{"formula": "Sr2CoO3Cl", "space_group": "P2_1/m", "property": "relaxed structure and formation energy", "method": {"name": "r²SCAN+U (U = 2.3 eV on Co)", "program": "dft", "known_error": "On oxides and halides with a U in our tests, it missed measured formation enthalpies by 0.03 eV per atom and volumes by 1% on average. Its competing phases and elements may have used any of our builds. Put on one zero, their energies agreed within 0.13 meV per atom in nine of ten, but about one magnetic run in fifty ended in another state."}, "notes": ["The hull is built from a list of measured and predicted phases of these elements, in the same method. Most of those were relaxed by a learned potential and then loosely by DFT, which in a few left the potential's cell as it was.", "The energies of the metals with a U, and of O₂, F₂ and Cl₂, each have a shift that is fitted to measured formation enthalpies.", "A label such as Sr1 counts that element's sites, in the structure's order.", "The formation energy is relative to fcc Sr (ferromagnetic in r²SCAN, unlike the real metal; the moments lower that metal by about 8 meV per Sr atom), Co's fitted energy, O₂'s fitted energy and Cl₂'s fitted energy.", "A real form can lie above another if it is made at high pressure or temperature. DFT can also misrank two forms, as r²SCAN puts rutile above anatase, and hcp Co above bcc.", "Its gap is called direct or indirect in the zone of the magnetic cell, which is twice as large as the crystal's primitive cell and folds its bands.", "In our tests on oxides, the gap in r²SCAN with a U missed measured ones by 0.5 eV on average, and was about as often too wide as too narrow.", "r²SCAN+U can choose the wrong magnetic order, or give one to a crystal that really has none.", "With a U, an order of the d orbitals can distort a crystal far more than it really does."], "caution": "Some of these results are doubtful; see the notes after them.", "structure": {"cell": {"a": 3.866, "b": 3.973, "c": 14.305, "beta": 90.62}, "sites": [["Sr", "2e", 0.2423, 0.25, 0.342], ["Sr", "2e", 0.2432, 0.25, 0.0987], ["Co", "2e", 0.2637, 0.25, 0.797], ["O", "2e", 0.2387, 0.25, 0.9258], ["O", "2e", 0.7365, 0.25, 0.2252], ["O", "2e", 0.7548, 0.25, 0.7702], ["Cl", "2e", 0.2532, 0.25, 0.5771]], "relaxed_in": "r²SCAN+U (U = 2.3 eV on Co)", "before_relaxation": {"source": "a measured one from the Crystallography Open Database", "space_group": "P4/nmm", "origin_choice": 2, "cell": {"a": 3.903, "c": 14.309}, "sites": [["Sr", "2c", 0.25, 0.25, 0.0981], ["Sr", "2c", 0.25, 0.25, 0.3442], ["Co", "2c", 0.25, 0.25, 0.7931], ["O", "2c", 0.25, 0.25, 0.9255], ["O", "4f", 0.75, 0.25, 0.2296], ["Cl", "2c", 0.25, 0.25, 0.5753]]}}, "values": {"formation_energy_eV_per_atom": -2.43, "energy_above_hull_meV_per_atom": 7, "band_gap_eV": 1.48, "gap_is_direct": false, "least_direct_gap_eV": 1.61, "density_g_per_cm3": 4.8, "volume_Å3_per_atom": 15.69, "magnetic_order": "antiferromagnetic", "kind_of_order_is_decided_in_this_method": true, "net_moment_μB_per_formula_unit": 0.0, "dimensions_of_bonding": 3, "is_polar": false, "nearest_neighbours_Å": {"Co–O": 1.85, "Sr–O": 2.47, "Sr–Cl": 3.0}, "neighbours": {"Sr1": "4 O (3 at 2.55 and 1 at 2.56 Å) and 5 Cl (2 at 3.00, 2 at 3.01 and 1 at 3.36 Å)", "Sr2": "9 O at 2.47 to 2.85 Å", "Co": "5 O at 1.85 to 2.01 Å, 4 Sr (2 at 3.12 and 2 at 3.17 Å) and 1 Cl at 3.15 Å", "O1": "1 Co at 1.85 Å and 5 Sr (1 at 2.47, 2 at 2.74 and 2 at 2.85 Å)", "O2 and O3": "2 Co at 1.94 to 2.01 Å (158 to 162° apart) and 4 Sr at 2.55 to 2.73 Å", "Cl": "5 Sr (2 at 3.00, 2 at 3.01 and 1 at 3.36 Å) and 1 Co at 3.15 Å"}, "shortest_distances_of_other_pairs_Å": {"Sr–Sr": 3.48, "Co–Co": 3.87}, "lowest_mixture_of_other_formulas": [{"formula": "Sr3Co2O6", "space_group": "R-3c", "share_of_atoms": 0.655, "formation_energy_eV_per_atom": -2.286, "structure_is_from": "the Materials Project"}, {"formula": "Sr4OCl6", "space_group": "P6_3mc", "share_of_atoms": 0.262, "formation_energy_eV_per_atom": -2.928, "structure_is_from": "the Materials Project"}, {"formula": "SrCo2O4", "space_group": "Pmmn", "share_of_atoms": 0.083, "formation_energy_eV_per_atom": -1.83, "structure_is_by_analogy": true}], "energy_above_that_mixture_meV_per_atom": -14}, "measured": ["Measured at an unlisted temperature, in space group P4/nmm: a = 3.903 Å and c = 14.309 Å (Loureiro et al., Chemistry of Materials 12, 3181, 2000; COD 4002300). The relaxed volume is 0.8% larger. The relaxed crystal is less symmetric than the measured one: its cell's shape differs by strains of up to 1.5%, and its atoms are displaced by up to 0.08 Å.", "The measured magnetic order is antiferromagnetic, with k = (1/2, 1/2, 0), at 3 K, by neutron diffraction, on a powder (Knee et al., Physical Review B, 2003).", "The measured ordered moment of its Co atoms is 2.82 μB, at 3 K, by neutron diffraction, on a powder (Knee et al., Physical Review B, 2003).", "The measured Néel temperature is 330 K, by neutron diffraction, on a powder (Knee et al., Physical Review B, 2003).", "A real order can be non-collinear, or repeat over a longer distance than any of the few arrangements that are calculated.", "An ordered moment that is measured by neutrons includes the orbital part, and in an antiferromagnet is lowered by zero-point fluctuations of the spins, while a calculated one is the spin within a sphere.", "Measured on Sr2CoClO3 (P4/nmm): volume 15.57 Å³/atom (diffraction).", "Measured on Sr2CoClO3 (P4/nmm): volume 15.22 Å³/atom (diffraction)."], "notes_on_the_results": {"notes": ["A learned potential took the relaxation's first steps, and DFT finished it. Its relaxation looked for no distortion of lower symmetry, except any that an order of spins or orbitals brings. A separate calculation of its harmonic phonons, in the same method, gave an imaginary mode. That may mean that the crystal would distort at 0 K, but in a metal or a magnet it can also be only an error of that calculation. These values are for the structure as given.", "The crystal's relaxation began in space group P4/nmm with 14 atoms in the primitive cell, and didn't keep that symmetry.", "Through its 4 O and 5 Cl, Sr1 shares faces with 5 Sr and 4 Co, edges with 4 Sr, and corners with 8 Sr and 1 Co. Through its 9 O, Sr2 shares faces with 5 Sr and 4 Co, edges with 4 Sr, and corners with 8 Sr and 1 Co. Through its 5 O and 1 Cl, Co shares faces with 8 Sr, and corners with 2 Sr and 4 Co (Co–O–Co 158 to 162°).", "The crystal lies 7 meV per atom above another structure of this formula, one from our own calculations in space group Ibca. That structure has a formation energy of −2.438 eV per atom and 15.7 Å³ per atom, and is listed with 14 atoms in its primitive cell. On its own mesh of k-points, that structure's gap is 1.7 eV in r²SCAN+U (a full calculation may find another magnetic order, and a gap that differs by about 1 eV).", "Another structure of this formula, one from the Materials Project in space group Cmme, lies 10 meV per atom above the crystal.", "The relaxed crystal is itself among the listed phases, one from our own calculations.", "Occupations of the d shells' natural orbitals, out of 1 for each spin, with U = 2.3 eV on Co: Co, majority 1.00 × 3, 0.99, 0.98 and minority 1.00, 0.36, 0.33, 0.18, 0.17.", "The electrons with a U may settle in several states, and this is the lowest that a search found in this cell. The orbitals with a U have less symmetry than the starting structure, and the atoms were free to follow."]}, "run_times": {"relaxation_and_ground_state": ["r²SCAN+U single point, 5 runs (14 atoms, 50 k-points, spin-polarised): 25 to 39 s each on 4 vCPUs (AMD EPYC), summing to 2.6 min.", "r²SCAN+U search for the lowest filling of the orbitals, 3 runs (spin-polarised, light settings): from 20 s (28 atoms, 9 k-points) to 3.9 min (14 atoms, 16 k-points) on 4 vCPUs (AMD EPYC), summing to 6.2 min.", "r²SCAN+U single point, 5 runs (14 atoms): from 15 s to 58 s (both of those: 50 k-points, spin-polarised) on 4 vCPUs (AMD EPYC), summing to 2.1 min.", "r²SCAN+U single point, 16 runs (spin-polarised): from 8 s (28 atoms, 12 k-points, light settings) to 30 s (28 atoms, 72 k-points, light settings) on 16 vCPUs (AMD EPYC), summing to 4.5 min.", "r²SCAN+U relaxation, 5 runs (spin-polarised): from 43 s (28 atoms, 24 k-points, 9 steps) to 55 s (14 atoms, 196 k-points, 9 steps) on 16 vCPUs (AMD EPYC), summing to 3.8 min.", "r²SCAN+U single point with band energies, 2 runs (28 atoms, 100 k-points, spin-polarised): 43 s (bands at 22 k-points) and 61 s (bands at 70 k-points) on 16 vCPUs (AMD EPYC).", "Together these used 3.4 vCPU-hours."]}}